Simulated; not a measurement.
{"formula": "Sr2DyNbO6", "space_group": "P2_1/c", "property": "effective masses", "method": {"name": "r²SCAN without spin–orbit coupling or phonons, as the bare bands' conductivity masses, averaged over each edge's carriers at 300 K", "program": "Our DFT code and BoltzTraP2 26.3.1"}, "notes": ["A carrier's mass is the harmonic mean over directions.", "The distance to the next band is the least at one k-point, among the states within 0.1 eV of the edge.", "Real 4f levels, which are left out, can lie within the gap, and then take the place of a band edge.", "Coordinates of k are in the reciprocal axes of the conventional cell.", "The remaining notes are on the crystal's structure and ground state.", "Dy is calculated as trivalent, with its 4f electrons held in the core, so their moment and levels are left out. Its PAW file is pslibrary's, regenerated with an added f projector that was set by agreement with VASP.", "The gap in r²SCAN is usually too narrow, but the 4f levels that are left out, above all Pr's and Tb's, can really lie inside a wide gap, and make the real one narrower still."], "caution": "Some of these results are doubtful; see the notes after them.", "structure": {"cell": {"a": 5.805, "b": 5.886, "c": 10.067, "beta": 125.01}, "sites": [["Sr", "4e", 0.2582, 0.0375, 0.7496], ["Dy", "2a", 0, 0, 0], ["Nb", "2d", 0.5, 0, 0.5], ["O", "4e", 0.1839, 0.0243, 0.2654], ["O", "4e", 0.2673, 0.6966, 0.0415], ["O", "4e", 0.3511, 0.2251, 0.0451]], "relaxed_in": "r²SCAN", "starting_structure": "a calculated one from the Open Quantum Materials Database"}, "values": {"electron_mass_mₑ": 1.0, "electron_masses_by_direction_mₑ": {"along b": 0.89, "along a": 1.0, "normal to the ab plane": 1.2}, "electron_density_of_states_mass_mₑ": 0.99, "effective_density_of_conduction_states_at_300_K_per_cm3": 2.5e+19, "conduction_bottom_at": "Γ", "distance_to_the_next_conduction_band_eV": 0.06, "hole_mass_mₑ": 6.2, "hole_masses_by_direction_mₑ": {"at 2° from a": 5.0, "at 2° from the normal to the ab plane": 6.3, "along b": 7.9}, "hole_density_of_states_mass_mₑ": 15, "effective_density_of_valence_states_at_300_K_per_cm3": 1.4e+21, "valence_top_at": "near k = (0.17, 0, −0.02)", "distance_to_the_next_valence_band_eV": 0.0}, "ground_state": {"method": "r²SCAN", "program": "our DFT code", "energy_above_hull_meV_per_atom": 0, "magnetic_order_without_4f_moments": "none"}, "notes_on_the_results": {"notes": ["The valence band comes within 0.02 eV of its top at a point near k = (0.17, 0, −0.33) too."], "on_the_method": {"known_error": "We have no test on bands as narrow as its holes', whose masses depend strongly on the functional, and whose real carriers often hop as small polarons."}}, "run_times": {"this_property": ["Our DFT code, r²SCAN single point with band energies, 5 runs (20 atoms, 36 k-points): from 7 s (bands at 63 k-points) to 35 s (bands at 262 k-points) on 16 vCPUs, summing to 1.8 min.", "Our DFT code, r²SCAN single point with band energies (20 atoms, 36 k-points, bands at 1 k-point): 7 s on 4 vCPUs (AMD EPYC).", "BoltzTraP2, band interpolation and Boltzmann transport (20 atoms, 14 bands, 583 irreducible k-points): 8 s on 4 vCPUs (AMD EPYC).", "Together these used 30 vCPU-minutes."]}}